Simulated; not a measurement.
{"formula": "RhSi2O(PO4)3", "space_group": "P321", "property": "elastic stiffness", "method": {"name": "r²SCAN, from the stresses under strains of about 1% with the atoms relaxed, at 0 K", "program": "dft", "known_error": "In our tests of r²SCAN on semiconductors and insulators without moments, the bulk modulus was typically 6% from the measured one (167 crystals), and the shear modulus 4%, mostly too high (57)."}, "notes": ["The constants are the independent ones, in Voigt's notation, with x along a and y in the plane of a and b.", "The first three moduli are a polycrystal's, as Hill's means of Reuss's and Voigt's bounds, and they give the sound speeds and the Debye temperature. The hydrostatic bulk modulus is a single crystal's, in the limit of zero pressure. The minimum conductivity is Cahill's estimate of what vibrations alone would carry in the same solid fully disordered, at high temperature, and isn't the crystal's.", "An elastically stable crystal can still have unstable vibrations.", "The remaining notes are on the crystal's structure and ground state.", "In our tests on compounds of Rh, Ir, Pd, Pt or Au with oxygen or a halogen, the gap in r²SCAN was typically 30 to 50% narrower than HSE06's, which may itself be too wide."], "values": {"bulk_modulus_GPa": 47.0, "shear_modulus_GPa": 42.2, "young_modulus_GPa": 97.4, "poisson_ratio": 0.15, "elastically_stable": true, "elastic_constants_GPa": {"C11": 114, "C12": 22.5, "C13": 18.1, "C33": 82.8, "C44": 41.1, "C14": -1.2}, "density_g_per_cm3": 3.05, "hydrostatic_bulk_modulus_GPa": 46.3, "bulk_modulus_bounds_GPa": [46.3, 47.6], "shear_modulus_bounds_GPa": [42.0, 42.4], "universal_anisotropy_index": 0.08, "bulk_over_shear_modulus": 1.11, "young_moduli_along_x_y_z_GPa": [107, 107, 78.0], "linear_compressibilities_along_x_y_z_per_TPa": [6.07, 6.07, 9.42], "longitudinal_sound_speed_km_per_s": 5.81, "transverse_sound_speed_km_per_s": 3.72, "mean_sound_speed_km_per_s": 4.08, "debye_temperature_K": 515, "minimum_lattice_thermal_conductivity_W_per_m_K": 1.3}, "structure": {"cell": {"a": 8.124, "c": 8.752}, "sites": [["Rh", "2c", 0, 0, 0.2455], ["Si", "2d", "1/3", "2/3", 0.1343], ["Si", "2d", "1/3", "2/3", 0.4991], ["P", "3e", 0.2871, 0, 0], ["P", "3f", 0.7193, 0, 0.5], ["O", "2d", "1/3", "2/3", 0.3171], ["O", "6g", 0.0986, 0.8601, 0.3734], ["O", "6g", 0.1029, 0.2438, 0.8775], ["O", "6g", 0.1462, 0.4818, 0.0726], ["O", "6g", 0.153, 0.6755, 0.5693]], "relaxed_in": "r²SCAN", "starting_structure": "a calculated one from the Materials Project"}, "ground_state": {"method": "r²SCAN", "program": "dft", "energy_above_hull_meV_per_atom": 6, "magnetic_order": "none"}, "run_times": {"this_property": ["r²SCAN relaxation in a fixed cell for the elastic constants, 5 runs (38 atoms, 48 k-points): from 20 s (3 steps) to 50 s (5 steps) on 16 vCPUs (AMD EPYC), summing to 3.4 min."]}}